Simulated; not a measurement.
{"formula": "GdRe4Si2", "space_group": "Pnnm", "property": "vacancy", "of": {"defect": "Gd vacancy", "charge": 0}, "method": {"name": "r²SCAN supercell, relaxed in a fixed cell", "program": "dft", "known_error": "In 25 pure metals the vacancy's energy was 0.3 eV from the measured one on average and up to 1.1 eV off; no alloy or metallic compound was checked, and of magnetic compounds only two oxides, whose O vacancies were 0.3 and 0.9 eV too high."}, "notes": ["It is in an antiferromagnetic supercell of 84 atoms that repeats every 10.9 Å.", "In the compound the chemical potential of Gd is at most its element's, and wherever it is lower, the vacancy costs less by as much.", "The values leave out spin–orbit coupling.", "The remaining notes are on the crystal's structure and ground state.", "r²SCAN can choose the wrong magnetic order in a metal."], "caution": "The crystal's structure or ground state is in some doubt; see the notes after the results.", "values": {"formation_energy_with_its_atom_put_in_its_element_eV": 4.64, "the_same_with_no_atom_moved_eV": 5.03, "element_as": "ferromagnetic hcp Gd (space group P6_3/mmc)", "change_of_net_moment_muB": 7.1}, "structure": {"cell": {"a": 7.13, "b": 7.614, "c": 4.144}, "sites": [["Gd", "2a", 0, 0, 0], ["Re", "4g", 0.1541, 0.3946, 0], ["Re", "4g", 0.4193, 0.1598, 0], ["Si", "4g", 0.2763, 0.6952, 0]], "relaxed_in": "r²SCAN", "starting_structure": "a calculated one from the Materials Project"}, "ground_state": {"method": "r²SCAN", "program": "dft", "energy_above_hull_meV_per_atom": 0, "magnetic_order": "antiferromagnetic", "kind_of_order_is_decided_in_this_method": false}, "notes_on_the_results": {"notes": ["Relaxing moves the nearest atoms: 6 Si by 0.13 Å inwards on average; 12 Re by under 0.01 Å on average.", "A learned potential (PET-OMat) gave DFT its first guess, and found no other low minimum by pushing the atoms around this vacancy.", "The remaining notes are on the crystal's structure and ground state.", "The crystal's relaxation began in space group P4_2/mnm with 14 atoms in the primitive cell, and didn't keep that symmetry.", "The magnetic order is undecided, since the lowest states are too close to rank with confidence.", "The pattern of the opposed spins is in doubt, since the order that was lowest in rougher runs seems to lack a change of structure by which the ground state gained."]}, "run_times": {"this_property": ["The learned potential PET-OMat, relaxations of a supercell with a vacancy (83 atoms, 1 defect position): 43 s on 16 vCPUs (AMD EPYC).", "r²SCAN relaxation in a fixed cell, 2 runs (12 k-points, spin-polarised, 5 steps): 1.9 min (84 atoms) and 2.4 min (83 atoms) on 16 vCPUs (AMD EPYC).", "r²SCAN single point, 4 runs (spin-polarised): from 16 s (28 atoms, 36 k-points) to 9.1 min (83 atoms, 120 k-points) on 16 vCPUs (AMD EPYC), summing to 16 min.", "Together these used 5.6 vCPU-hours.", "Its runs, timed or not, include those on the perfect crystal, but not any shared ones behind its element's energy."]}}